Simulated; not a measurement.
{"formula": "BaPdS2", "space_group": "Cmcm", "property": "point defect", "of": {"defect": "P on S's site"}, "method": {"name": "r²SCAN+rVV10 supercell at one k-point, searched from several starting structures in PBEsol, corrected for its size, and set against HSE06's band edges", "program": "VASP 6.6.1, with our DFT code for the band edges and the permittivity, and pydefect 0.10.1 for the correction", "known_error": "Twenty-four acceptors' levels were 0.26 eV from measured ones on average, and mostly too deep; formation energies were 0.5 eV off for Schottky and Frenkel pairs, nearly all in halides, and a like calculation of neutral oxygen vacancies was 0.8 eV off."}, "notes": ["Charges from +1 to −1 were calculated, in a supercell of 48 atoms whose images lie 10.7 Å apart. There, at one mean-value k-point, away from Γ, VASP relaxed nine defect structures with PBEsol, and then, with r²SCAN+rVV10, the best at each charge that the defect held. A relaxation stops, often at its first step in the second functional, once it is predicted to gain under 4 meV more in the first or 8 meV in the second, and that gain is counted. One that runs out of steps may have up to 50 meV left. The size correction (after Kumagai and Oba) uses a static permittivity of 10 to 27 by axis, from our DFT code's perturbation theory with r²SCAN. That functional gives this crystal a direct gap of only 0.32 eV, so the permittivity is a rough one, from a coarse k-mesh that avoids the points of high symmetry."], "caution": "Some of these results are doubtful; see the notes after them.", "values": {"host_band_gap_eV": 1.19, "stable_charges": [1, 0, -1], "transition_levels": [{"charges": "+1/0", "above_valence_band_eV": 0.55, "below_conduction_band_eV": 0.65}, {"charges": "0/-1", "above_valence_band_eV": 1.14, "below_conduction_band_eV": 0.05}], "formation_energy_with_fermi_level_at_valence_band_top_eV": {"+1": 1.6, "0": 2.15, "-1": 3.28}, "formation_energy_with_fermi_level_in_mid_gap_eV": 2.15, "growth_for_these_energies": {"favours_the_defect": "most", "chemical_potentials_from_elements_at_0_K_eV": {"P": -1.02, "S": -0.6}, "in_equilibrium_with": ["the phases into which the crystal would decompose, in its place", "solid BaS from the Materials Project", "solid PdS from the Materials Project", "solid Pd₃P from the Materials Project", "solid Ba₃P₂S₈ from the Materials Project"]}, "unpaired_electrons": {"+1": 0, "0": 1, "-1": 0}}, "structure": {"cell": {"a": 6.782, "b": 10.663, "c": 5.6}, "sites": [["Ba", "4c", 0, 0.3496, 0.25], ["Pd", "4a", 0, 0, 0], ["S", "8g", 0.2374, 0.0965, 0.25]], "relaxed_in": "r²SCAN+rVV10", "starting_structure": "a calculated one from the Materials Project"}, "ground_state": {"method": "r²SCAN+rVV10", "program": "our DFT code", "energy_above_hull_meV_per_atom": 15, "magnetic_order": "none"}, "notes_on_the_results": {"notes": ["Aligned by the mean electrostatic potential, HSE06's valence-band top lies 0.67 eV below r²SCAN+rVV10's, and its conduction-band bottom 0.24 eV above r²SCAN+rVV10's, whose gap is 0.28 eV with the supercell's settings. Unless it is said below, a deep level stays put while those edges move, so its depth changes by that edge's shift.", "At a charge of −1, it has 2 Pd at 2.30 Å and 4 Ba at 3.19 to 3.37 Å, where S had 2 Pd at 2.37 Å and 4 Ba at 3.14 to 3.37 Å. At a charge of 0, with one unpaired electron and 50% of the atoms' spin on one P, it has 2 Pd at 2.25 Å and 4 Ba at 3.22 to 3.52 Å, where S had 2 Pd at 2.37 Å and 4 Ba at 3.14 to 3.37 Å. At a charge of +1, it has 1 S at 2.15 Å, 2 Pd at 2.25 Å and 1 Ba at 3.19 Å, where S had 2 Pd at 2.37 Å and 4 Ba at 3.14 to 3.37 Å (of which 3 Ba are now 3.60 to 3.77 Å away), and lies 0.6 Å off the site.", "These energies put the crystal 15 meV per atom above its competing phases of other formulas, which is within the functional's error, so it is taken as level with them, which narrows the chemical potentials' range or fixes them.", "Not every starting structure settled in the search for a distortion that traps a hole at a charge of −1, so a lower state at a charge of 0 may have been missed.", "These further numbers aren't settled. At a charge of 0 the search for a trapped hole found one that is bound by 0.64 eV, but its level reached the gap's other edge, where this method can't follow it. The distortion that traps the hole costs 0.18 eV, so that its light would peak at 0.38 eV.", "The level (+1/0) lies inside r²SCAN's own valence band, and would leave the gap if it moved with that edge to HSE06's. The level (0/−1) lies inside r²SCAN's own conduction band, and would leave the gap if it moved with that edge to HSE06's. The level (0/−1) lies so near the conduction-band bottom that the charge −1 may not be stable. Only the nearest neighbours are listed, so longer bonds may be left out.", "The remaining notes are on the crystal's structure and ground state.", "In r²SCAN+rVV10, a gap as narrow as this crystal's is often half the real one, or less."]}, "run_times": {"this_property": ["Our DFT code, r²SCAN single point, 2 runs (8 atoms): 9 s (48 k-points) and 11 s (192 k-points) on 4 vCPUs (AMD EPYC).", "Our DFT code, r²SCAN single point with band energies, 3 runs (8 atoms): from 6 s (105 k-points, bands at 4 k-points) to 20 s (120 k-points, bands at 108 k-points) on 4 vCPUs (AMD EPYC), summing to 37 s.", "Our DFT code, HSE06 single point with band energies (8 atoms, 105 k-points, bands at 1 k-point): 78 s on 16 vCPUs (AMD EPYC).", "Our DFT code, r²SCAN DFPT permittivity and Born charges with their ground state (8 atoms, 48 k-points): 3.3 min on 4 vCPUs (AMD EPYC).", "Our DFT code, r²SCAN DFPT Γ-point phonons with their ground state (8 atoms, 48 k-points): 5.0 min on 16 vCPUs (AMD EPYC).", "pydefect, finite-size charge corrections, 14 runs: 2 to 4 s each on 4 vCPUs (Intel Xeon), summing to 31 s.", "Its runs, timed or not, include those on the perfect crystal, and any on an element, but not those behind its hull of competing phases."]}}